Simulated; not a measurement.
{"formula": "C14H20N2O", "space_group": "P-1", "property": "orbital make-up of the electronic states", "method": {"name": "r²SCAN+rVV10, with Löwdin's projections of the states", "program": "our DFT code", "known_error": "In our tests on 61 crystals, our DFT code and VASP agreed within 0.05 eV on a centre and 1 point on a share nine times in ten, but another choice of orbitals often changes a share by 10 to 60% of itself, and typically moves a centre by 0.1 eV, or by 0.3 for an early metal's d and 0.7 for a metal's p."}, "notes": ["Our DFT code projects the states on free atoms' orbitals, made orthogonal by Löwdin's method, and our own script averages over energy, so counts and shares are approximate.", "A shell's centre is the mean energy of the middle 80% of its filled states, over all its element's atoms, and its marks are the means around their 10% and 90% points. Its count includes its share of the bonds, so a formally empty shell has one too.", "What a shell has below the lowest energy that is counted, as in the 2s bands of N, O and F, is left out, so its count can be short.", "Energies are from the valence-band top, and states are counted down to −12 eV. A shell may have gaps between its marks, so its centre is a mean and needn't be a level. Weight in a distant band can pull a mark far out, and the centre too.", "The shares of the highest filled and the lowest empty state are means over any states that are degenerate with them. Those within 0.3 eV can differ, since a flatter band nearby can outweigh that state.", "The rest of the states lies in shells that aren't named, such as most elements' outer s, or in no orbital, as between the atoms.", "The remaining notes are on the crystal's structure and ground state.", "In a crystal of molecules, the gap in r²SCAN+rVV10 was typically 35 to 45% narrower than by G₀W₀ in our tests."], "values": {"filled_shells": {"C 2p": {"electrons_per_atom": 2.8, "centre_eV": -4.97, "lower_mark_eV": -8.9, "upper_mark_eV": -2.7}, "H 1s": {"electrons_per_atom": 0.7, "centre_eV": -5.39, "lower_mark_eV": -9.4, "upper_mark_eV": -2.8}, "O 2p": {"electrons_per_atom": 4.6, "centre_eV": -3.53, "lower_mark_eV": -6.8, "upper_mark_eV": -0.9}, "N 2p": {"electrons_per_atom": 3.1, "centre_eV": -4.74, "lower_mark_eV": -9.9, "upper_mark_eV": -0.1}}, "shares_within_0.3_eV_of_the_valence_band_top_percent": {"N 2p": 56, "O 2p": 16, "C 2p": 14, "H 1s": 5, "the rest": 8}, "shares_within_0.3_eV_of_the_conduction_band_bottom_percent": {"C 2p": 51, "O 2p": 19, "N 2p": 11, "H 1s": 8, "the rest": 12}, "shares_of_the_highest_filled_state_percent": {"N 2p": 56, "O 2p": 16, "C 2p": 15, "H 1s": 4, "the rest": 8}, "shares_of_the_lowest_empty_state_percent": {"C 2p": 49, "O 2p": 17, "N 2p": 11, "H 1s": 9, "the rest": 14}}, "structure": {"cell": {"a": 6.371, "b": 9.823, "c": 9.659, "alpha": 85.7, "beta": 71.44, "gamma": 80.37}, "sites": [["C", "2i", 0, 0.2009, 0.2666], ["C", "2i", 0.0143, 0.6828, 0.8472], ["C", "2i", 0.0538, 0.274, 0.3863], ["C", "2i", 0.0508, 0.4252, 0.3299], ["C", "2i", 0.092, 0.8605, 0.1684], ["C", "2i", 0.1349, 0.9475, 0.2785], ["C", "2i", 0.1543, 0.4074, 0.1644], ["C", "2i", 0.1952, 0.5167, 0.6554], ["C", "2i", 0.2375, 0.5879, 0.7807], ["C", "2i", 0.283, 0.2008, 0.3844], ["C", "2i", 0.3255, 0.7883, 0.0846], ["C", "2i", 0.3549, 0.8732, 0.3049], ["C", "2i", 0.4355, 0.7487, 0.2044], ["C", "2i", 0.4895, 0.0159, 0.7347], ["H", "2i", -0.0146, 0.7844, 0.2274], ["H", "2i", 0.0095, 0.2785, 0.0451], ["H", "2i", -0.0056, 0.9606, 0.3807], ["H", "2i", 0.0061, 0.9237, 0.099], ["H", "2i", 0.0614, 0.7327, 0.503], ["H", "2i", 0.1331, 0.485, 0.3818], ["H", "2i", 0.1567, 0.8419, 0.6938], ["H", "2i", 0.1424, 0.5057, 0.1042], ["H", "2i", 0.2196, 0.4043, 0.6675], ["H", "2i", 0.2717, 0.5118, 0.8622], ["H", "2i", 0.3082, 0.5414, 0.5483], ["H", "2i", 0.3278, 0.3561, 0.131], ["H", "2i", 0.3226, 0.7003, 0.023], ["H", "2i", 0.3303, 0.8427, 0.419], ["H", "2i", 0.3786, 0.6452, 0.7405], ["H", "2i", 0.3729, 0.029, 0.8455], ["H", "2i", 0.3777, 0.6559, 0.2643], ["H", "2i", 0.3818, 0.2731, 0.8379], ["H", "2i", 0.4177, 0.861, 0.0069], ["H", "2i", 0.3977, 0.0138, 0.6572], ["O", "2i", 0.3909, 0.221, 0.4639], ["N", "2i", 0.1866, 0.0858, 0.2145], ["N", "2i", 0.3576, 0.1113, 0.272]], "relaxed_in": "r²SCAN+rVV10", "starting_structure": "a measured one from the Crystallography Open Database"}, "ground_state": {"method": "r²SCAN+rVV10", "program": "our DFT code", "energy_above_hull_meV_per_atom": 148, "magnetic_order": "none"}, "notes_on_the_results": {"notes": ["The remaining notes are on the crystal's structure and ground state.", "Its volume ends 6% smaller than in the measured structure from which it began. The calculation leaves out thermal and zero-point expansion."]}, "run_times": {"this_property": ["Our DFT code, r²SCAN+rVV10 single point with density of states (74 atoms, 45 k-points, 360-point k-mesh for the density of states): 1.9 min on 16 vCPUs (AMD EPYC)."]}}